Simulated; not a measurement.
{"formula": "GdCrON", "space_group": "Pca2_1", "property": "relaxed structure and formation energy", "method": {"name": "r²SCAN", "program": "dft", "known_error": "On compounds other than oxides and halides in our tests, it missed measured formation enthalpies by 0.06 eV per atom and volumes by 1.6% on average. Its competing phases and elements may have used any of our builds. Put on one zero, their energies agreed within 0.13 meV per atom in nine of ten, but about one magnetic run in fifty ended in another state."}, "notes": ["A learned potential took the relaxation's first steps, and DFT finished it. No distortion of lower symmetry was looked for, except any that an order of spins or orbitals brings, so the crystal may be unstable against one.", "The hull is built from a list of measured and predicted phases of these elements, in the same method. Most of those were relaxed by a learned potential and then loosely by DFT, which in a few left the potential's cell as it was.", "In our tests the cohesive energies of 22 transition metals missed by 0.4 eV per atom on average, and a compound carries its elements' errors in proportion.", "Our list of phases has no other structure of this formula, so none was compared.", "r²SCAN can choose the wrong magnetic order, or give one to a crystal that really has none."], "caution": "Some of these results are doubtful; see the notes after them.", "structure": {"cell": {"a": 6.259, "b": 6.461, "c": 5.313}, "sites": [["Gd", "4a", 0.0853, 0.2013, 0], ["Cr", "4a", 0.128, 0.6387, -0.0014], ["O", "4a", 0.0669, 0.116, 0.5848], ["N", "4a", 0.1249, 0.4961, 0.3279]], "relaxed_in": "r²SCAN", "before_relaxation": {"source": "a calculated one from the Open Quantum Materials Database", "space_group": "Pca2_1", "cell": {"a": 6.411, "b": 6.417, "c": 5.599}, "sites": [["Gd", "4a", 0.0929, 0.2106, 0], ["Cr", "4a", 0.1244, 0.6519, 0.0067], ["O", "4a", 0.0736, 0.1002, 0.6043], ["N", "4a", 0.1375, 0.4929, 0.3329]]}}, "values": {"formation_energy_eV_per_atom": -1.771, "energy_above_hull_meV_per_atom": 364, "cohesive_energy_eV_per_atom": 5.56, "band_gap_eV": 0.89, "gap_is_direct": false, "least_direct_gap_eV": 0.95, "density_g_per_cm3": 7.4, "volume_Å3_per_atom": 13.43, "magnetic_order": "antiferromagnetic", "kind_of_order_is_decided_in_this_method": true, "net_moment_μB_per_formula_unit": 0.0, "dimensions_of_bonding": 3, "is_polar": true, "nearest_neighbours_Å": {"Cr–N": 1.98, "Cr–O": 2.05, "Gd–O": 2.28}, "neighbours": {"Gd": "3 O (1 at 2.28, 1 at 2.29 and 1 at 2.31 Å), 3 N (1 at 2.53, 1 at 2.59 and 1 at 2.78 Å) and 4 Cr at 2.84 to 3.15 Å", "Cr": "3 N (1 at 1.98 and 2 at 2.02 Å), 1 O at 2.05 Å, 4 Gd at 2.84 to 3.15 Å and 2 Cr at 3.06 Å", "O": "1 Cr at 2.05 Å and 3 Gd (1 at 2.28, 1 at 2.29 and 1 at 2.31 Å)", "N": "3 Cr (1 at 1.98 and 2 at 2.02 Å) and 3 Gd (1 at 2.53, 1 at 2.59 and 1 at 2.78 Å)"}, "shortest_distances_of_other_pairs_Å": {"Gd–Gd": 3.36}, "lowest_mixture_of_other_formulas": [{"formula": "Gd2O3", "space_group": "Ia-3", "share_of_atoms": 0.417, "formation_energy_eV_per_atom": -3.722, "structure_is_from": "the Materials Project"}, {"formula": "CrN", "space_group": "Fm-3m", "share_of_atoms": 0.333, "formation_energy_eV_per_atom": -0.862, "structure_is_from": "the Materials Project"}, {"formula": "GdN", "space_group": "Fm-3m", "share_of_atoms": 0.167, "formation_energy_eV_per_atom": -1.779, "structure_is_from": "the Materials Project"}, {"formula": "Cr", "share_of_atoms": 0.083}], "energy_above_that_mixture_meV_per_atom": 364}, "notes_on_the_results": {"notes": ["Through its 3 O and 3 N, Gd shares a face with 1 Cr, edges with 2 Gd and 2 Cr, and corners with 8 Gd (Gd–O/N–Gd 115 to 140°) and 5 Cr. Through its 1 O and 3 N, Cr shares a face with 1 Gd, edges with 2 Gd, and corners with 5 Gd and 6 Cr (Cr–N–Cr 100 to 127°).", "The formation energy is relative to ferromagnetic hcp Gd, antiferromagnetic bcc Cr, O₂ molecules and N₂ molecules.", "The band gap is indirect, from a point near k = (0.5, 0.44, 0.43) to the zone-boundary point k = (0.5, 0.5, 0). The least direct gap lies at the zone-boundary point k = (0.5, 0.5, 0). Here k is in the reciprocal axes of the conventional cell.", "Without a U, the gap in r²SCAN of a compound with moments on an open d shell can be several times too narrow."]}, "run_times": {"relaxation_and_ground_state": ["The learned potential PET-OMat, first guess at the structure, which DFT may not use (16 atoms): 7 s on 4 vCPUs (Intel Xeon).", "r²SCAN single point (16 atoms, 48 k-points, spin-polarised): 42 s on 4 vCPUs (Intel Xeon).", "r²SCAN single point, 55 runs (spin-polarised): from 14 s (16 atoms, 160 k-points, light settings) to 90 s (16 atoms, 180 k-points) on 16 vCPUs (Intel Xeon), summing to 33 min.", "r²SCAN relaxation, 7 runs (16 atoms, spin-polarised): from 41 s (96 k-points, 6 steps) to 2.4 min (96 k-points, 12 steps) on 16 vCPUs (Intel Xeon), summing to 9.7 min.", "r²SCAN single point with band energies, 2 runs (16 atoms, 180 k-points, spin-polarised): 53 s (bands at 177 k-points) and 54 s (bands at 21 k-points) on 16 vCPUs (Intel Xeon).", "Together these used 12 vCPU-hours."]}}